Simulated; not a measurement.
{"material": "amorphous Al₆₅Hf₃₅ oxide", "family": "amorphous high-κ oxides", "design": {"base": "Hf", "second": "Al", "second_percent": 65, "third": null, "third_percent": 0, "fourth": null, "fourth_percent": 0, "nitrogen": 0}, "nominal_atomic_percent": {"Al": 24.3, "Hf": 13.08, "O": 62.62}, "method": "One cell of this glass, which learned potentials quenched from the melt and DFT then relaxed. One cell's values scatter about the glass's. Springs kept the hot anions from pairing. So fast a quench leaves more disorder than a real glass has, and the composition may really crystallise or unmix. VASP then calculated the cells in r²SCAN+rVV10 at one k-point, without spin. A cell counts as relaxed if no force is over 0.15 eV/Å. A learned potential proposes how the ions follow a strain or a field, and directions in which it slides are pinned. That can leave one cell's modulus a fifth too high. The moduli are Voigt's averages, an upper bound. Neighbours are counted within 1.32 times the cation's usual distance to its three nearest anions, and their means are over the cations. The mean bond length averages each kind of bond's median. The formation energy is from the elements' crystals and molecules, whose runs had their own cutoff and k-meshes, with no correction. The electrons' responses are plain r²SCAN's. The spectrum is of independent electrons on a finer mesh, with the empty bands raised by HSE06's shift. Tauc's line is fitted where α is 30,000 to 200,000 per cm, and no gap is given where it ends well below the cells' lowest transitions. The index is at 633 nm, from ε∞ in a finite field, with that spectrum's dispersion.", "check_against_measurements": {"summary": "Against measurements on dense films and bulk glasses of oxides and oxynitrides, this method's mean error, and its root-mean-square error in a change, were: density 1% low and 5% (45 cases); Young's modulus 18% low and 21% (29 cases); index 1% high and 3% (34 cases); dielectric constant κ 3% low and 37% (76 cases); Tauc gap 13% low and 23% (31 cases, and 1 with no value). Over amorphous materials of all sorts, they were 1% high and 2% for 50 bond lengths, and 1% high and 13% for 53 coordination numbers. No formation energy or thermal conductivity was compared.", "properties": {"density": {"bar": "met", "least_change_taken_as_resolved": "12%"}, "Young's modulus": {"bar": "missed, with an error in a change of 21% (23% among films), against a bar of 11% and 64% for predicting no change", "least_change_taken_as_resolved": "26%"}, "refractive index": {"bar": "missed, with an error in a change of 4.1% among films, against a bar of 3.5% and 19% for predicting no change", "least_change_taken_as_resolved": "7%"}, "dielectric constant κ": {"bar": "missed, with an error in a change of 37% (45% among films), against a bar of 15% and 90% for predicting no change", "least_change_taken_as_resolved": "57%"}, "Tauc gap": {"bar": "missed, with an error in a change of 23%, against a bar of 9% and 39% for predicting no change", "least_change_taken_as_resolved": "26%"}, "mean bond length": {"bar": "missed, with an error in a change of 2.7% among films, against a bar of 2% and 22% for predicting no change", "least_change_taken_as_resolved": "4%"}, "mean coordination number": {"bar": "missed, with an error in a change of 13% (15% among films), against a bar of 10% and 69% for predicting no change", "least_change_taken_as_resolved": "17%"}}}, "atoms_in_the_cell": {"Al": 24, "Hf": 13, "O": 62}, "density_g_per_cm3": 5.888, "youngs_modulus_gpa": 144.457, "mean_coordination": 5.162, "mean_bond_length_angstrom": 1.933, "formation_energy_ev_per_atom": -3.386, "bulk_modulus_gpa": 102.861, "shear_modulus_gpa": 57.056, "failures": [], "structure_from_the_learned_potential": {"cubic_cell_side_angstrom": 10.378, "positions_angstrom": {"Al": [[2.323, 7.791, 2.471], [8.042, 1.378, 4.342], [9.195, 7.123, 2.489], [9.438, 3.994, 3.516], [3.774, 6.083, 4.555], [3.793, 9.065, 0.457], [5.068, 2.411, 3.789], [9.279, 3.086, 6.528], [1.226, 4.756, 1.954], [6.55, 6.543, 7.549], [5.73, 10.3, 5.279], [0.558, 6.56, 4.601], [5.501, 9.511, 8.017], [3.21, 8.98, 5.146], [7.568, 4.664, 1.3], [7.637, 7.133, 10.246], [7.202, 1.795, 7.739], [3.711, 0.843, 7.087], [2.251, 8.479, 7.689], [9.449, 3.048, 9.867], [4.545, 3.975, 1.176], [4.071, 6.814, 8.694], [6.408, 4.414, 9.359], [10.341, 1.947, 1.902]], "Hf": [[5.749, 7.673, 2.763], [6.883, 5.108, 4.638], [2.003, 2.917, 5.116], [1.26, 5.112, 7.786], [0.801, 7.921, 0.018], [0.361, 9.897, 4.714], [9.59, 7.67, 7.643], [2.47, 2.719, 9.7], [7.932, 8.513, 5.086], [4.582, 4.079, 6.903], [2.5, 0.648, 2.448], [5.654, 1.148, 0.482], [8.43, 10.127, 0.24]], "O": [[6.291, 1.254, 4.272], [1.301, 6.584, 1.461], [3.064, 7.874, 9.676], [1.72, 1.849, 1.061], [7.754, 3.547, 10.346], [2.725, 1.227, 8.532], [4.982, 9.907, 9.736], [1.085, 1.196, 5.447], [5.569, 7.755, 8.359], [3.582, 2.421, 6.325], [6.584, 9.244, 6.446], [8.507, 6.157, 1.086], [9.603, 8.514, 1.213], [7.967, 6.959, 6.53], [3.303, 2.118, 3.624], [7.696, 4.332, 2.957], [5.898, 5.039, 0.705], [0.298, 6.359, 6.332], [0.588, 3.648, 6.48], [2.018, 9.191, 1.111], [9.592, 1.379, 0.328], [5.705, 5.758, 6.216], [8.673, 4.222, 5.256], [0.233, 6.402, 9.028], [2.266, 9.241, 3.62], [7.179, 0.42, 1.51], [3.126, 4.761, 5.503], [2.717, 6.712, 7.549], [8.153, 1.743, 6.099], [4.566, 2.818, 10.128], [8.725, 10.169, 4.223], [0.672, 3.677, 9.279], [2.834, 4.343, 1.214], [5.6, 3.609, 4.978], [5.385, 2.721, 2.099], [1.007, 3.703, 3.513], [5.186, 5.764, 3.442], [10.042, 5.679, 3.28], [5.009, 5.346, 8.613], [4.237, 0.143, 1.557], [1.697, 8.775, 5.999], [0.766, 8.859, 8.575], [9.514, 9.123, 6.325], [10.132, 3.737, 1.369], [3.738, 9.394, 7.425], [3.985, 7.823, 1.826], [7.452, 5.893, 8.956], [2.928, 4.11, 8.22], [6.268, 9.141, 3.965], [7.227, 0.761, 9.27], [7.642, 6.982, 3.636], [8.441, 8.395, 9.241], [4.009, 0.134, 5.273], [10.045, 7.978, 3.951], [4.302, 7.713, 4.814], [9.112, 2.265, 3.288], [6.661, 8.03, 1.019], [8.836, 2.738, 8.189], [2.175, 6.555, 3.83], [0.527, 0.532, 2.855], [5.561, 0.857, 7.269], [6.28, 3.339, 7.905]]}}, "structure_relaxed_by_dft": {"cubic_cell_side_angstrom": 10.375, "positions_angstrom": {"Al": [[2.319, 7.792, 2.467], [8.039, 1.379, 4.328], [9.189, 7.12, 2.48], [9.438, 3.991, 3.5], [3.776, 6.075, 4.538], [3.798, 9.072, 0.464], [5.071, 2.416, 3.792], [9.287, 3.072, 6.528], [1.216, 4.756, 1.957], [6.546, 6.55, 7.543], [5.735, 10.318, 5.318], [0.555, 6.549, 4.594], [5.517, 9.516, 8.03], [3.218, 8.974, 5.134], [7.557, 4.654, 1.303], [7.625, 7.134, 10.245], [7.204, 1.79, 7.727], [3.707, 0.84, 7.078], [2.256, 8.477, 7.677], [9.438, 3.036, 9.863], [4.537, 3.986, 1.182], [4.074, 6.818, 8.704], [6.403, 4.411, 9.352], [10.332, 1.931, 1.893]], "Hf": [[5.747, 7.683, 2.78], [6.898, 5.113, 4.649], [2.012, 2.918, 5.119], [1.264, 5.109, 7.786], [0.813, 7.927, 0.015], [0.363, 9.891, 4.722], [9.591, 7.656, 7.642], [2.465, 2.718, 9.691], [7.933, 8.509, 5.086], [4.584, 4.086, 6.902], [2.495, 0.651, 2.45], [5.649, 1.164, 0.482], [8.403, 10.106, 0.245]], "O": [[6.29, 1.26, 4.28], [1.3, 6.584, 1.455], [3.064, 7.868, 9.69], [1.711, 1.845, 1.058], [7.745, 3.54, 10.342], [2.728, 1.225, 8.524], [4.975, 9.917, 9.737], [1.091, 1.195, 5.453], [5.575, 7.758, 8.375], [3.589, 2.423, 6.324], [6.597, 9.23, 6.468], [8.486, 6.153, 1.089], [9.592, 8.508, 1.214], [7.968, 6.938, 6.517], [3.307, 2.124, 3.625], [7.689, 4.329, 2.963], [5.895, 5.037, 0.696], [0.3, 6.349, 6.329], [0.596, 3.64, 6.487], [2.018, 9.203, 1.113], [9.575, 1.365, 0.322], [5.693, 5.773, 6.207], [8.684, 4.211, 5.252], [0.24, 6.399, 9.031], [2.264, 9.238, 3.617], [7.168, 0.443, 1.516], [3.117, 4.77, 5.508], [2.722, 6.711, 7.556], [8.153, 1.741, 6.09], [4.557, 2.827, 10.129], [8.724, 10.169, 4.237], [0.665, 3.672, 9.281], [2.822, 4.341, 1.213], [5.597, 3.621, 4.976], [5.387, 2.73, 2.1], [1.012, 3.708, 3.519], [5.186, 5.756, 3.428], [10.041, 5.677, 3.264], [5.012, 5.35, 8.599], [4.234, 0.159, 1.556], [1.705, 8.762, 5.989], [0.77, 8.848, 8.563], [9.52, 9.109, 6.324], [10.119, 3.732, 1.378], [3.747, 9.387, 7.424], [3.986, 7.838, 1.832], [7.449, 5.891, 8.949], [2.931, 4.11, 8.226], [6.269, 9.15, 3.986], [7.213, 0.736, 9.25], [7.634, 6.982, 3.631], [8.437, 8.383, 9.234], [4.005, 0.133, 5.267], [10.038, 7.971, 3.951], [4.311, 7.708, 4.779], [9.113, 2.26, 3.28], [6.666, 8.054, 1.022], [8.83, 2.732, 8.187], [2.175, 6.554, 3.822], [0.523, 0.528, 2.858], [5.566, 0.851, 7.238], [6.269, 3.326, 7.905]]}}, "run_times": ["melt and quench on the learned potential PET-MAD-S 1.6, 6 runs (99 atoms): 6,459 to 6,876 s each on 4 vCPUs (AMD EPYC).", "r²SCAN+rVV10 relaxation in VASP, 6 runs (99 atoms): 202 to 462 s each on 16 vCPUs (AMD EPYC, Intel Xeon).", "r²SCAN response to a field in VASP, 4 runs (99 atoms): 540 to 1,547 s each on 16 vCPUs (AMD EPYC, Intel Xeon).", "r²SCAN+rVV10 force constants in VASP, 4 runs (99 atoms): 486 to 800 s each on 16 vCPUs (AMD EPYC, Intel Xeon).", "r²SCAN+rVV10 elastic constants in VASP, 6 runs (99 atoms): 595 to 1,334 s each on 16 vCPUs (AMD EPYC, Intel Xeon).", "HSE06 levels in VASP, 4 runs (99 atoms): 114 to 201 s each on 16 vCPUs (AMD EPYC).", "r²SCAN optical spectrum in VASP, 4 runs (99 atoms): 350 to 662 s each on 16 vCPUs (AMD EPYC, Intel Xeon)."]}